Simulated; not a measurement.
{"material": "amorphous Si₅₇Ba₃₃Al₁₀ oxynitride with 16% N", "nominal_atomic_percent": {"Al": 4.0, "Ba": 13.2, "N": 9.6, "O": 50.4, "Si": 22.8}, "how_its_cells_were_made": "The learned potential PET-MAD-S 1.6 cooled 6 melts of about 102 atoms (starting temperature 3800 to 4300 K) at 84 to 94 K/ps, with its pressure corrected to DFT's, to 45% of their starting temperature, and then to 300 K in a few ps. VASP, in r²SCAN+rVV10 without spin, then relaxed each glass's atoms and volume at 0 K. Springs kept the hot anions from pairing. So fast a quench leaves more disorder than a real glass has, and the composition may really crystallise or unmix.", "cell": "Number 3 of 6. One cell's values scatter about the glass's.", "atoms_in_the_cell": {"Al": 4, "Ba": 14, "N": 10, "O": 53, "Si": 24}, "structure": {"method": "A learned potential's quench, last relaxed in r²SCAN+rVV10 by our DFT code.", "cubic_cell_side_angstrom": 11.815, "positions_angstrom": {"Al": [[9.78, 10.42, 6.85], [6.15, 1.21, 8.27], [9.16, 7.99, 7.39], [6.48, 7.41, 8.56]], "Ba": [[0.96, 11.51, 5.36], [7.15, 4.18, 5.41], [5.1, 9.22, 2.58], [0.48, 8.45, 8.65], [2.43, 5.36, 0.51], [10.4, 5.28, 9.99], [8.67, 9.45, 11.04], [11.43, 1.3, 8.86], [4.61, 1.2, 4.84], [8.2, 1.76, 1.64], [11.77, 7.82, 1.47], [3.87, 9.04, 6.85], [0.04, 5.89, 5.64], [3.78, 5.61, 4.3]], "N": [[2.58, 1.18, 9.76], [7.45, 7.24, 7.07], [11.51, 2.01, 4.74], [1.24, 3.77, 9.86], [7.47, 8.93, 4.58], [0.54, 8.69, 4.01], [8.68, 9.63, 8.15], [10.23, 8.79, 6.01], [8.52, 11.37, 5.81], [2.36, 6.39, 9.82]], "O": [[0.52, 5.65, 8.06], [1.53, 10.67, 10.82], [11.24, 11.18, 7.32], [7.75, 7.61, 2.11], [5.78, 2.74, 0.51], [10.83, 11.66, 10.76], [6.13, 2.88, 3.15], [5.91, 9.48, 11.76], [9.4, 7.09, 0.11], [3.83, 8.59, 10.16], [11.72, 10.62, 1.26], [6.32, 4.46, 10.33], [9.71, 3.47, 0.29], [2.41, 2.02, 7.07], [6.07, 9.28, 9.05], [10.53, 10.52, 3.71], [5.33, 7.4, 5.25], [2.39, 7.49, 5.48], [7.18, 6.92, 10.06], [2.76, 7.66, 2.8], [9.88, 4.23, 5.64], [3.88, 1.99, 2.24], [4.83, 6.88, 8.51], [8.67, 2.1, 4.7], [6.24, 11.26, 4.14], [7.08, 11.67, 8.8], [2.02, 2.57, 0.3], [11.39, 9.05, 11.02], [9.34, 5.35, 2.09], [4.59, 0.8, 7.67], [11.65, 5.35, 0.7], [4.24, 11.03, 10.34], [6.99, 1.74, 6.75], [2.99, 4.5, 7.92], [6.33, 10.18, 6.62], [1.38, 1.49, 2.62], [9.69, 1.86, 6.85], [6.01, 2.05, 9.75], [10.15, 7.2, 8.52], [9.91, 7.98, 3.44], [4.8, 6.41, 11.16], [1.98, 4.18, 5.48], [4.46, 3.48, 5.97], [7.1, 5.7, 0.62], [11.29, 3.51, 2.49], [9.03, 10.95, 1.5], [4.35, 4.56, 1.94], [2.93, 0.22, 0.62], [2.38, 11.23, 7.61], [3.08, 9.82, 4.39], [7.8, 6.53, 4.49], [10.67, 0.97, 2.35], [3.89, 3.46, 10.64]], "Si": [[5.48, 3.14, 10.74], [6.88, 7.55, 5.53], [2.95, 3.57, 6.59], [2.18, 8.44, 4.15], [3.02, 0.82, 8.05], [8.46, 6.41, 1.18], [2.39, 2.76, 10.47], [2.82, 11.65, 10.83], [8.38, 1.18, 6.08], [10.52, 4.38, 1.32], [5.06, 9.62, 10.45], [6.35, 5.92, 11.02], [1.78, 5.07, 8.89], [11.68, 2.05, 3.1], [5.07, 3.15, 1.98], [8.32, 7.83, 3.61], [10.81, 9.01, 4.44], [2.51, 1.56, 1.46], [11.78, 10.57, 11.39], [10.16, 2.69, 5.41], [7.19, 10.51, 5.18], [3.89, 6.97, 9.84], [10.44, 11.16, 2.19], [7.16, 10.26, 8.08]]}}, "density": {"method": "The volume that VASP's r²SCAN+rVV10 gave after the learned potential's quench.", "known_error": "It was 4% from the measured density (root mean square) in 45 oxide glasses and dense films.", "g_per_cm3": 3.72}, "thermal_conductivity": {"method": "Calculated by the harmonic theory of Allen and Feldman, in r²SCAN+rVV10 without spin, by our plane-wave PAW DFT code. That relaxed the cell's atoms again at its volume, to 0.003 eV/Å, and found its force constants by perturbation theory, at 500 eV and Γ. They were interpolated to 4×4×4 wavevectors, with the long-ranged forces of the Born charges. A mode's diffusivity sums its couplings to the others by the heat flux, and we gave that sum's delta function a Gaussian's standard deviation of 1.2 meV, which is four spacings of the lower half of the modes. The modes have Bose–Einstein statistics, and the structure is frozen at every temperature. Anharmonicity, the long free paths of sound waves, any electrons' heat and a film's interfaces are left out.", "known_error": "It usually reads low, and it failed its check on films. For about 55 bulk oxide glasses at room temperature, it gave a median 0.8 of the measured value, and 0.65 to 1.1 for eight in ten. About a quarter of those were measured as diffusivities, which we multiplied by our own heat capacities. For 19 oxide and nitride films the median was 0.8 too, but that range was 0.5 to 1.6, and it predicted the changes between one laboratory's films no better than assuming none. In–Zn and In–Ga–Zn oxides read 0.45 to 0.75, and no oxide of Hf or Zr could be checked. Other temperatures are nearly unchecked, and the cold values can be much lower still, as Si₃N₄'s was at 100 K.", "at_300_k_w_per_m_k": 0.545, "along_x_y_and_z_at_300_k_w_per_m_k": [0.566, 0.559, 0.51], "by_temperature_w_per_m_k": {"100 K": 0.299, "150 K": 0.392, "200 K": 0.459, "250 K": 0.508, "300 K": 0.545, "400 K": 0.596, "500 K": 0.628, "600 K": 0.649}}, "dielectric_response": {"method": "Perturbation theory in r²SCAN+rVV10 by our DFT code, on a shifted 2×2×2 mesh, with the ions' part from the harmonic modes at Γ. One soft mode can dominate that part in a cell.", "known_error": "These weren't themselves checked against measurements. In 356 oxide cells both constants were a median 2% above those of a method in VASP, whose static constant erred by about 25% against measured oxides. That one was 1.6 to 1.8 times too high for five of nine films with much La or Zr, and only 0.4 to 0.6 of the four highest measured constants, those of Nb₂O₅, SrTa₂O₆, LaLuO₃ and a bismuth borate.", "electronic_dielectric_constant": 2.84, "static_dielectric_constant": 9.1, "mean_born_charges_e": {"Al": 2.5, "Ba": 2.62, "N": -2.17, "O": -1.85, "Si": 3.04}}, "run_times": ["r²SCAN+rVV10 relaxation, perturbation theory with a field and Allen–Feldman sums in our DFT code (105 atoms): 523 s on 16 vCPUs (AMD EPYC)."]}